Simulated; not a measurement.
{"formula": "Ga7AlO12", "space_group": "P-1", "property": "surface energy and band edges", "of": {"face": "(0 1 0)", "termination": "O, with Ga at 0.10 Å, O at 0.25 Å, Ga at 0.41 Å, 2 O at 0.69 Å, Ga at 0.89 Å, O at 1.10 Å, Ga at 1.24 Å, O at 1.34 Å, O at 1.70 Å and Al at 1.79 Å beneath it as cut"}, "method": {"name": "r²SCAN on a slab, with HSE06 for the band edges that are marked so", "program": "dft", "known_error": "In our tests on ten faces, ionisation energies were on average 0.4 eV off in HSE06 and 0.8 in r²SCAN, and up to 1.1 and 1.7 too low (MgO), and seven faces' affinities 0.3 and 0.4 eV off on average, and up to 0.9 and 1.2; the surface energy is untested."}, "notes": ["The cut parts groups that share a corner in the crystal, and leaves the bridging O on only one of them. Such a face may bond again in a way that wasn't found, and lie much lower.", "The band edges are the crystal's own, and leave out the face's states in the gap.", "The cut breaks 16.5 Ga–O (1.84 to 2.08 Å) bonds per nm², for the two new faces together.", "The slab is bare and stoichiometric. A learned potential (PET-OMat) chose its cut and starting positions, from which r²SCAN relaxed it, with its middle held. A reconstruction may have been missed.", "The remaining notes are on the crystal's structure and ground state.", "The gap in r²SCAN is typically 20 to 30% too narrow, by our tests."], "values": {"surface_energy_J_per_m2": 1.66, "ionisation_energy_eV": 7.84, "electron_affinity_eV": 4.61, "ionisation_energy_hse06_eV": 8.64, "electron_affinity_hse06_eV": 4.26, "gap_at_face_eV": 2.62, "filled_surface_states_above_valence_top_eV": 0.61, "tensile_surface_stress_averaged_over_directions_N_per_m": -0.8, "outer_atoms_move_out_from_slab_middle_A": {"O": 0.14}}, "structure": {"cell": {"a": 7.48, "b": 7.593, "c": 8.363, "alpha": 72.73, "beta": 75.3, "gamma": 67.4}, "sites": [["Ga", "2i", 0.0273, 0.291, 0.2881], ["Ga", "2i", 0.0935, 0.0899, 0.7048], ["Ga", "2i", 0.1635, 0.6586, 0.0444], ["Ga", "2i", 0.2259, 0.4576, 0.4614], ["Ga", "2i", 0.2768, 0.0415, 0.0368], ["Ga", "2i", 0.3427, 0.8434, 0.4545], ["Ga", "2i", 0.4102, 0.4113, 0.7969], ["Al", "2i", 0.4709, 0.21, 0.2102], ["O", "2i", 0.0376, 0.3103, 0.5267], ["O", "2i", 0.0516, 0.276, 0.0557], ["O", "2i", 0.1235, 0.8831, 0.618], ["O", "2i", 0.1249, 0.8677, 0.1315], ["O", "2i", 0.197, 0.4721, 0.6954], ["O", "2i", 0.2207, 0.4358, 0.2195], ["O", "2i", 0.2924, 0.0622, 0.2753], ["O", "2i", 0.3099, 0.0189, 0.8047], ["O", "2i", 0.3752, 0.6338, 0.3697], ["O", "2i", 0.3802, 0.6229, 0.878], ["O", "2i", 0.4496, 0.2231, 0.4359], ["O", "2i", 0.4619, 0.1936, 0.9779]], "relaxed_in": "r²SCAN", "starting_structure": "an ordered model of a disordered alloy, made by putting other elements into a structure from the Materials Project or the Crystallography Open Database and relaxing it with the learned potential PET-OMat", "slab": {"atoms": 120, "thickness_A": 20.5, "surface_cell": {"a": 7.48, "b": 8.36, "gamma": 104.7}}}, "ground_state": {"method": "r²SCAN", "program": "dft", "energy_above_hull_meV_per_atom": 2, "magnetic_order": "none"}, "notes_on_the_results": {"notes": ["Another cut of this face gives 1.63 J/m²."]}, "run_times": {"this_property": ["The learned potential PET-OMat, first guess at the structure, which DFT may not use (40 atoms): 9 s on 4 vCPUs (AMD EPYC).", "The learned potential PET-OMat, screening and relaxations of candidate slabs, 4 runs: from 95 s (at most 128 atoms, 1 face) to 7.7 min (at most 200 atoms, 3 faces) on 16 vCPUs (Intel Xeon), summing to 18 min.", "r²SCAN relaxation in a fixed cell, 10 runs (cell with vacuum): from 24 s (80 atoms, 6 k-points, 5 steps) to 46 s (120 atoms, 4 k-points, 5 steps) on 16 vCPUs (AMD EPYC), summing to 5.8 min.", "r²SCAN single point, 18 runs: from 8 s (40 atoms, 36 k-points) to 43 s (120 atoms, 9 k-points, cell with vacuum) on 16 vCPUs (AMD EPYC), summing to 6.7 min.", "r²SCAN single point with band energies, 7 runs: from 7 s (40 atoms, 18 k-points, bands at 1 k-point) to 99 s (120 atoms, 9 k-points, bands at 20 k-points, cell with vacuum) on 16 vCPUs (AMD EPYC), summing to 7.8 min.", "HSE06 single point with band energies (40 atoms, 18 k-points, bands at 1 k-point): 43 s on 16 vCPUs (AMD EPYC).", "HSE06 single point, 5 runs (80 atoms, 4 k-points, cell with vacuum): 61 to 92 min each on 16 vCPUs (AMD EPYC), summing to 6.4 h.", "Together these used 112 vCPU-hours.", "These runs were for 5 cuts of its faces together."]}}